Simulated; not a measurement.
{"formula": "PbTe", "space_group": "Fm-3m", "property": "the electronic and static permittivities, Born charges and optical vibrations at Γ", "method": {"name": "the dielectric response, starting from the crystal as relaxed in r²SCAN", "program": "our DFT code", "run_in": "r²SCAN", "as_run": ["Our DFT code calculated the response to a field and the vibrations at Γ by perturbation theory in r²SCAN, for the relaxed crystal."], "by_quantity": ["birefringence: r²SCAN, of the electrons alone, at long wavelengths; in size", "refractive index: r²SCAN, of the electrons alone, at long wavelengths"], "in_general": "Perturbation theory gives the electronic permittivity and, except in most magnets, the Born charges. Where it can't take the ground state's functional, another stands in. Harmonic vibrations give the ions' part. Against measurements, r²SCAN's electronic permittivity was typically 5% off (HSE06's 2%), at worst 31% high or 66% low, and the top frequency 3%. Across 120 crystals, r²SCAN's static permittivity was typically 4% off below 20, and 21% above. Our DFT code gives the electrons' response and force constants. A repeat uses VASP. Our own scripts take slopes where runs give only forces or Berry phases, impose symmetry and sum rules, find the modes, and apply Gonze and Lee's formulas."}, "notes": ["Our DFT code calculated the response to a field and the vibrations at Γ by perturbation theory in r²SCAN, for the relaxed crystal."], "caution": "Some of these results are doubtful; see the notes after them.", "values": {"electronic_permittivity": 22.79, "static_permittivity": null, "refractive_index": 4.774, "birefringence": 0, "lowest_optical_vibration_at_Γ_in_cm⁻¹": 18, "highest_vibration_at_Γ_without_the_longitudinal_shift_in_cm⁻¹": 18, "highest_vibration_at_Γ_with_the_longitudinal_shift_in_cm⁻¹": 115}, "structure": {"cell": {"a": 6.536}, "sites": [["Pb", "4a", 0, 0, 0], ["Te", "4b", 0.5, 0.5, 0.5]], "relaxed_in": "r²SCAN", "starting_structure": "a measured one from the Crystallography Open Database"}, "notes_on_the_results": {"notes": ["Electronic permittivity ε∞, with the ions held: 22.79. Well below the gap and above the vibrations, the mean gives a refractive index of 4.774. In r²SCAN, whose gaps are usually too narrow, the least direct gap is only 1.09 eV, and spin–orbit coupling is left out, so the index and the figures that follow from it may be far off.", "Born charges in e, as means over directions: Pb +5.74, Te −5.74.", "The static permittivity is too unsure to count as a result. A polar vibration, at 18 cm⁻¹, is too near zero to tell whether the crystal would distort, since for such a vibration a real frequency under 20 cm⁻¹ can't be told from an imaginary one. As calculated, the static permittivity would be 918.", "Optical vibrations at Γ, without the longitudinal shift, in cm⁻¹: 18* (×3). Those marked * are infrared-active. With the field that a long polar wave brings, the highest frequency in any direction is 115 cm⁻¹."], "on_the_method": {"caveats": ["In r²SCAN, whose gaps are usually too narrow, the least direct gap is only 1.09 eV, and spin–orbit coupling is left out, so the index and the figures that follow from it may be far off.", "The static permittivity is too unsure to count as a result. A polar vibration, at 18 cm⁻¹, is too near zero to tell whether the crystal would distort, since for such a vibration a real frequency under 20 cm⁻¹ can't be told from an imaginary one."]}}, "run_times": {"this_calculation": ["Our DFT code, r²SCAN DFPT Γ-point phonons, permittivity and Born charges with their ground state (2 atoms, 7×7×7 k-mesh, 12×12×12 non-uniform k-mesh for the field's response in a reduced basis): 3.6 min on 4 vCPUs (Intel Xeon).", "Our DFT code, r²SCAN DFPT Γ-point phonons with their ground state (2 atoms, 11×11×11 k-mesh): 83 s on 4 vCPUs (Intel Xeon).", "Together these used 20 vCPU-minutes."]}}